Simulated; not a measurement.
{"film": "amorphous InGaZnO₄", "defect": "one added H", "method": "Plane-wave PAW DFT in VASP 6.6.1, with the potentials In_d, Ga_d_GW, Zn, O and H, at 450 eV, in a periodic amorphous cell of about 72 metal atoms, made self-consistent at the one k-point (¼, ¼, ¼). Each run begins with a rough one in PBEsol, which in a charged cell gives a BRMIX warning, as it starts from neutral atoms. Every run is a single point at a structure that r²SCAN relaxed in our DFT code, in a cell that a learned potential had quenched. A defect's structure is a minimum from a search about one site. It needn't be the lowest there, nor its charge the stable one. The cell has one defect for about 100 O, and a uniform background cancels any charge. Its O are matched to the perfect film's by the least movement, which also names any vacant site, and a distance from the defect is from the nearest of that site and its H. r²SCAN and LAK are meta-GGAs, and HSE06 is a screened hybrid. A shift is a core electron's binding energy, as XPS sees it, less its element's mean in the perfect cell. An initial-state shift has no hole, and is that of the depth of r²SCAN's 1s level, for the metals too. A shift with the hole comes from the cost in total energy of taking an electron from one atom's O 1s, In 3d, Ga 2p or Zn 2p shell and out of the cell, while the valence electrons relax, without spin, and the atoms and the other core electrons are held. That cost less the 1s level's depth is set against its mean over eight O, or two atoms of that metal, drawn at random from the perfect cell, and the difference is added to the initial-state shift. A defect's cell is aligned with the perfect one on the levels of the half of the atoms that lie furthest from the defect. The atoms described are any hydroxyl's O, the nearest metal to any H on metal and, where electrons are trapped, the nearby metal or pair of metals whose spheres gain most s electrons in r²SCAN. Beside an H, those must also match the metals that hold the electrons in our DFT code. If that leaves no O or no metal, the most changed one is added, which is that within 4 Å whose 1s level the defect moves most, up or down. In, Ga and Zn count as bonded to O within 2.65, 2.35 and 2.5 Å, and to H within 2.45, 2.2 and 2.25, and H to O within 1.3.", "film's_making": "The film is modelled by 8 cubic, periodic and stoichiometric cells of 168 atoms, with no surface and no hydrogen of their own. A learned potential cooled each from a melt, at 10 K/ps from 1,900 to 700 K, at no pressure. r²SCAN relaxed the cells to zero pressure, though a cube keeps a shear stress of about 1 GPa, and aged them: it put a vacancy (neutral, and +2) or a proton at each O, or a hydride beside each metal atom, relaxed, undid that and relaxed again, and kept any form that was over 0.04 eV lower with no O–O or metal–metal bond. A wider search can still find lower ones. A sputtered or ALD film isn't made so, and its structure may differ.", "known_errors": "An initial-state shift can have the wrong sign beside a defect: in our first 450 or so defects, r²SCAN's hole added 0.4 to 1.0 eV at a hydroxyl, and took 0.3 to 1.0 eV from a metal with trapped electrons, 0.2 ± 0.1 from a hydride's metal and 0.1 ± 0.2 from an O beside a vacancy. Beside a charged defect that was alone, with no free carriers, the shifts would be roughly 0.2 eV higher for each positive charge and lower for each negative one, which can be 100% of them, and that isn't added. The few drawn atoms leave the zero of the shifts with a hole unsure by about 0.04 eV, or 8% of a shift of 0.5 eV. In five defects' cells, a cutoff of 600 eV or four k-points moved r²SCAN's shifts by at most 0.01 eV, or 2% of their mean size. Between gases, such shifts were within about 5% of those of PySCF with all electrons, though each metal had only two or three gases. No larger cell was tried, and no second code has repeated a film.", "lab_check": "Against hydroxyls' measured O 1s shifts in eight crystalline hydroxides and oxyhydroxides, r²SCAN's were 14% (0.16 eV) off on average, mostly too small, which passes our bar of 25%. LAK's and HSE06's were 12% off. In amorphous InGaZnO₄, ZnGa₂O₄ and ZnAl₂O₄, seven separations of O 1s from a metal's line, less the same in that metal's own oxide, were 92% (0.23 eV) off in r²SCAN, which misses that bar, though the sources themselves scatter by 0.1 to 0.3 eV. The shifts of metal–metal bonds in GaSe and InSe had the right sign and were 33% too small, but are too few for a test. No shift at a vacancy or a hydride was checked.", "series": "XPS shifts: added H atoms in amorphous InGaZnO₄", "cell": {"name": "cell 7, site 117", "atoms_with_no_defect": "In24 Ga24 Zn24 O96", "side_Å": 12.85, "film's_density_g/cm³": 5.84}, "charge": "−1", "hydrogen_is": "H on metal", "atoms_within_4_Å_of_the_defect_or_described_below,_by_their_numbers_in_this_cell,_xyz_in_Å": "H 168: 0.00 0.00 0.00; Zn 69: 0.45 -0.08 -1.56; Ga 44: 0.34 -1.17 1.37; O 135: -0.99 -2.26 0.27; O 117: 1.03 2.35 -0.26; O 79: 1.11 0.44 2.33; O 109: -1.38 -0.61 2.22; Ga 42: 0.79 2.10 1.53; O 118: 1.95 -1.82 0.59; O 155: 2.37 0.12 -1.87; O 89: -0.77 0.74 -2.82; In 8: -2.76 -1.22 0.59; O 127: -3.11 0.77 -0.01; O 161: 0.30 -1.87 -2.60; Ga 46: 2.91 -1.36 -0.89; In 6: -2.48 1.50 -1.85; O 103: -0.87 2.72 2.14; Zn 68: 2.77 2.02 -1.15; In 22: -0.87 -3.34 -1.52; O 107: 0.48 -2.63 2.72; In 12: -1.71 1.11 3.29; O 96: -2.02 3.29 -0.72", "about_this_form": ["This form came from a search for H on metal, which usually isn't the lowest at this charge: in r²SCAN a hydroxyl beside a metal–metal bond is often lower."], "atoms": [{"line": "O 1s of atom 135", "is": "the most changed O within 4 Å", "neighbours_(and_how_many_O_each_metal_has)": "Ga at 2.04 Å (5 O), In at 2.08 Å (5 O), In at 2.09 Å (5 O), Zn at 2.26 Å (5 O)", "from_the_defect_Å": 2.48, "in_the_perfect_film": "Ga at 2.04 Å (5 O), Zn at 2.09 Å (4 O), In at 2.19 Å (5 O), In at 2.25 Å (6 O)", "moved_from_there_Å": 0.97, "initial-state_shift_in_r²SCAN_eV": -0.14, "of_which_the_change_from_the_perfect_film_eV": -0.95, "shift_with_the_hole_eV": {"r²SCAN": -0.38, "LAK": -0.41, "HSE06": -0.37}}, {"line": "Zn 2p of atom 69", "is": "the nearest metal to an H on metal", "neighbours": "O at 1.94, 1.96 and 2.07 Å; H at 1.62 Å; nearest metal Ga at 2.85 Å", "from_the_defect_Å": 1.62, "in_the_perfect_film": "O at 1.93, 1.93, 2.03 and 2.09 Å; nearest metal Ga at 2.88 Å", "moved_from_there_Å": 0.25, "initial-state_shift_in_r²SCAN_eV": 0.53, "of_which_the_change_from_the_perfect_film_eV": 0.09, "shift_with_the_hole_eV": {"r²SCAN": 0.19, "LAK": 0.18, "HSE06": 0.19}}], "other_atoms_within_4_Å": {"columns": "the atom (and its neighbours), its distance from the defect in Å, its initial-state shift in r²SCAN, and the change in that from the perfect film, in eV", "rows": ["Ga 44 (5 O and 1 H, was 5 O) 1.83 0.15 -0.32", "O 117 (InGaZn) 2.58 0.03 -0.26", "O 79 (Ga3) 2.62 0.40 -0.34", "O 109 (In2GaZn) 2.68 0.08 -0.30", "Ga 42 (4 O) 2.72 0.01 -0.07", "O 118 (InGa2) 2.73 -0.15 -0.18", "O 155 (GaZn3) 3.02 0.20 -0.07", "O 89 (In2Zn2) 3.02 0.40 -0.05", "In 8 (5 O) 3.08 0.02 -0.37", "O 127 (In3) 3.21 -0.11 -0.07", "O 161 (In2GaZn) 3.22 0.16 -0.09", "Ga 46 (4 O) 3.33 -0.27 -0.01", "In 6 (5 O) 3.44 -0.07 -0.03", "O 103 (In2Ga) 3.57 0.34 -0.09", "Zn 68 (4 O) 3.62 -0.27 -0.07", "In 22 (5 O, was 6 O) 3.77 0.02 -0.41", "O 107 (In2GaZn) 3.81 -0.06 -0.28", "In 12 (5 O) 3.87 0.26 -0.13", "O 96 (In3Zn) 3.93 0.24 -0.03"]}, "initial-state_shifts_in_r²SCAN_of_the_cell's_96_O": {"mean_change_from_the_perfect_film_of_the_12_within_4_Å_eV": -0.22, "greatest_eV": {"here": 0.74, "at_the_same_sites_in_the_perfect_film": 0.81}, "number_over_+0.8_eV": {"here": 0, "at_the_same_sites_in_the_perfect_film": 1}}, "rough_addition_to_the_shifts_beside_the_defect_if_it_were_alone,_with_no_background_or_free_carriers,_as_a_point_charge_in_the_film's_calculated_static_permittivity_eV": -0.2, "mean_seconds_for_one_hole_on_16_vCPUs,_with_the_last_two_starting_from_r²SCAN's_orbitals": {"the start in PBEsol": 294, "r²SCAN": 468, "LAK": 492, "HSE06": 2914}, "run_times": ["r²SCAN ground state, with core levels and field gradients, in VASP, 2 runs (168 to 169 atoms): 487 to 541 s each on 16 vCPUs (AMD EPYC, Intel Xeon).", "single points with a core hole in r²SCAN, then LAK, then HSE06, in VASP, 2 runs (169 atoms): 3,316 to 5,023 s each on 16 vCPUs (AMD EPYC, Intel Xeon).", "LAK ground state, with core levels and field gradients, in VASP (169 atoms): 847 s on 16 vCPUs (Intel Xeon).", "HSE06 ground state, with core levels and field gradients, in VASP (169 atoms): 2,341 s on 16 vCPUs (AMD EPYC)."]}